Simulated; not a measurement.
{"material": "amorphous SiO₂/largely crystalline HfO₂ with an oxide layer of 75% Ga and 25% Sm", "family": "dipole layers between amorphous silica and largely crystalline hafnia", "design": {"dopant": "Ga", "codopant": "Sm", "share": 25}, "added_cations_1e14_per_cm2": {"Ga": 5.44, "Sm": 1.81}, "method": "Learned potentials made this structure. NEP89 quenched the two films, and PET-MAD relaxed them, and then, with every mass set to 25 u, melted the middle of the stack at 5000 K, held it at 3200 K for 4.5 ps, cooled it to 1400 K in 9 ps and then to 100 K, and relaxed it. r²SCAN in our DFT code at 500 eV (PAW, Γ point, dipole correction) then relaxed it for up to 12 steps, towards 0.12 eV/Å. Atoms tagged 0 stayed where the potentials put them, and those tagged 2 moved as one body. The undoped stacks' and crystalline oxides' values were calculated beforehand in our DFT code, with the same PAW files. A threshold shift is the vacuum step of a blank, which is the same stack with a layer of HfO₂, less this stack's. The learned potential is poor for open 4f shells, so it melted Y in place of Sm, and only the DFT relaxation tells the two apart. There Sm is trivalent, with its 4f electrons held in the core, so their levels are left out of the gap.", "check_against_measurements": "This method missed its check: for six elements, differences between mean shifts were 0.32 V off, where 0.25 was allowed and predicting no change gives 0.44. That supports a large change's direction, and not its size. The other quantities are unchecked. No measured shift was compared for Ga. No measured shift was compared for Sm.", "limits": "There is no silicon channel, gate metal or fixed charge, and the layer was put at the interface by hand. The potentials have no explicit long-range electrostatics. PET-MAD's energies favour large dipoles more than r²SCAN's do, so it probably exaggerates differences between layers. The slab's free faces can set its gap. The melt's height is fixed by an assumed volume for each oxide, which the added thickness mostly repeats.", "note": "This is one small glass. Its step scatters from glass to glass by 0.6 to 1.2 V, depending on the layer, so only the mean of many is a prediction. A state's shares are as our DFT code divides it among the atoms, and another division would give other shares.", "caution": "Some of these results are doubtful; see the notes after them.", "zero_of_the_shifts": "The blank only adds HfO₂ to HfO₂, which should shift nothing, yet its vacuum step lies 0.26 ± 0.05 V from that of the stack with no layer, for an unknown cause. So the zero of these shifts is unsure by about that much, and those from the blank were mostly more negative than the measured ones. This layer's mean shift is negative from the blank and positive from the stack with no layer, so the calculation doesn't show which way it moves a threshold.", "threshold_shift_of_all_cells_V": {"mean": -0.118, "standard_error": 0.086, "cells": 127, "mean_from_the_stack_with_no_layer": 0.145}, "r2SCAN": {"vacuum_step_hafnia_less_silica_eV": -1.564, "slab_gap_eV": 4.177, "highest_filled_state_shares": {"Si": 0.0, "O": 0.94, "Hf": 0.04, "Ga": 0.01, "Sm": 0.0}, "lowest_empty_state_shares": {"Si": 0.01, "O": 0.5, "Hf": 0.36, "Ga": 0.1, "Sm": 0.03}, "threshold_shift_V": -0.041, "largest_force_left_eV_per_angstrom": 0.101, "dopants": {"Ga": {"effective_coordination_number": 4.02, "oxygen_bond_angstrom": 1.854, "share_of_its_oxygens_on_Si": 0.35, "share_of_its_oxygens_on_Hf": 0.6}, "Sm": {"effective_coordination_number": 5.9, "oxygen_bond_angstrom": 2.355, "share_of_its_oxygens_on_Si": 0.33, "share_of_its_oxygens_on_Hf": 0.67}}, "Si_O_Si_bridges": 43, "oxygens_on_one_Si": 10, "O_O_bonds": 0}, "structure_from_the_learned_potentials": {"cell_angstrom": [10.5, 10.5, 29.0], "elements": "Si Si O O Si O O Si O Si Si Si O O O O Si Si O O O O Si O O O O O Si O Si O O O O O Si O Si O Si O O O O O O O O O Si O Si Si Si Si O Si O O O O O Si Si O O O O O O Si O Hf O Hf O O O O O O O O O Hf O Hf Hf O O O O O O Hf Hf O Hf Hf O O O O O O Hf Hf O Hf Hf Hf O O Hf O Hf O O Hf O Hf O O Hf Hf O Hf O O O O O O Hf O O O O Hf O Hf O O O O O O O Ga Ga Ga Ga Sm Ga O O O O Sm O O Ga O", "tags": "01100001000110100010110101011010010101101011100000010111000111101101010122212111112121121221121211112112222111212221222222221211222111221122111111111111111111111111", "positions_angstrom": [[4.136, 7.156, 6.472], [7.512, 0.396, 11.561], [4.988, 3.3, 11.076], [8.192, 3.64, 8.79], [0.783, 10.255, 6.124], [3.46, 0.611, 9.156], [5.888, 6.121, 8.691], [2.729, 6.612, 10.869], [10.328, 5.417, 8.069], [1.398, 2.364, 6.618], [1.23, 7.497, 6.043], [6.774, 6.617, 12.759], [8.142, 9.642, 10.728], [1.045, 3.868, 6.194], [2.589, 2.753, 10.172], [9.166, 0.664, 8.989], [3.33, 0.616, 7.549], [4.938, 7.411, 9.087], [4.496, 10.09, 13.925], [4.761, 0.127, 7.009], [7.656, 1.854, 10.839], [5.606, 5.647, 12.302], [5.347, 4.935, 7.668], [3.341, 0.74, 11.82], [4.253, 4.158, 8.578], [8.246, 0.393, 13.0], [7.31, 9.97, 7.225], [1.39, 6.639, 9.957], [8.777, 8.161, 10.849], [4.71, 5.647, 6.353], [8.535, 3.13, 10.328], [0.608, 2.029, 7.998], [0.932, 1.259, 5.488], [1.118, 0.607, 10.249], [3.703, 7.352, 8.031], [3.16, 5.077, 10.929], [5.804, 9.42, 7.293], [4.755, 4.36, 14.621], [9.116, 4.764, 12.923], [8.168, 1.87, 6.844], [0.034, 1.457, 9.391], [9.794, 10.191, 6.72], [8.691, 9.213, 15.012], [5.924, 0.15, 11.758], [2.119, 7.15, 12.277], [0.265, 6.257, 5.6], [1.03, 7.616, 7.672], [5.348, 8.243, 6.225], [2.071, 10.156, 7.142], [5.714, 8.797, 8.797], [7.937, 3.423, 7.217], [10.092, 2.686, 10.328], [8.584, 0.428, 7.467], [2.65, 1.155, 10.426], [3.808, 3.825, 10.124], [0.529, 7.251, 12.693], [6.418, 3.913, 7.04], [10.377, 4.962, 6.507], [2.784, 7.264, 5.615], [4.087, 7.438, 10.481], [10.059, 8.201, 11.838], [8.504, 4.277, 11.488], [9.32, 3.691, 14.082], [0.256, 6.779, 8.838], [4.71, 0.64, 12.72], [7.559, 7.278, 11.498], [2.973, 2.084, 6.919], [9.412, 7.504, 9.474], [0.846, 8.879, 5.273], [10.403, 5.744, 12.73], [8.918, 4.305, 6.262], [8.574, 0.254, 14.58], [3.583, 0.29, 23.663], [10.203, 7.288, 22.2], [6.069, 2.039, 21.9], [3.257, 5.528, 19.643], [6.067, 5.538, 21.907], [1.235, 8.092, 16.537], [4.471, 1.097, 17.18], [4.741, 7.098, 20.015], [9.317, 2.249, 17.898], [6.196, 9.401, 16.311], [0.818, 9.036, 21.907], [0.227, 5.506, 18.206], [0.816, 5.539, 21.913], [6.348, 4.154, 18.295], [2.335, 3.799, 19.398], [2.29, 2.039, 23.292], [5.835, 10.361, 18.002], [8.832, 3.787, 23.668], [8.792, 2.044, 21.704], [7.827, 5.677, 18.09], [7.244, 3.854, 16.234], [3.545, 2.045, 21.708], [7.488, 1.265, 15.363], [10.203, 3.788, 22.196], [0.715, 3.079, 18.377], [9.665, 8.662, 17.825], [8.317, 1.929, 19.615], [3.778, 2.196, 18.834], [6.068, 9.037, 21.904], [9.831, 7.309, 20.031], [7.613, 3.889, 19.854], [3.544, 9.036, 21.711], [3.581, 3.788, 23.666], [8.79, 5.537, 21.711], [2.289, 5.537, 23.296], [0.902, 7.613, 18.5], [3.967, 7.434, 15.237], [8.748, 9.178, 19.537], [2.289, 9.037, 23.295], [9.08, 5.383, 19.564], [8.832, 0.291, 23.658], [8.83, 7.288, 23.67], [7.538, 9.036, 23.292], [5.579, 6.092, 17.14], [10.206, 0.288, 22.191], [6.39, 3.787, 23.717], [3.54, 5.537, 21.71], [7.54, 2.039, 23.288], [3.58, 7.287, 23.664], [4.956, 0.289, 22.193], [6.393, 0.29, 23.717], [1.14, 3.786, 23.723], [3.308, 9.009, 19.691], [7.538, 5.537, 23.294], [7.061, 8.35, 18.864], [9.074, 2.668, 15.815], [1.143, 0.289, 23.718], [1.14, 7.29, 23.727], [6.39, 7.289, 23.72], [0.379, 3.59, 16.409], [4.444, 0.356, 19.806], [9.772, 0.385, 20.081], [4.952, 3.788, 22.192], [8.792, 9.034, 21.709], [2.146, 7.187, 20.071], [9.55, 6.509, 15.796], [0.818, 2.04, 21.904], [4.953, 7.286, 22.194], [4.382, 3.716, 17.262], [3.858, 5.414, 16.144], [1.618, 9.403, 18.953], [10.11, 3.651, 20.044], [9.912, 1.051, 15.042], [4.445, 8.82, 18.079], [7.349, 0.188, 19.417], [6.433, 7.548, 14.058], [6.483, 2.162, 18.28], [2.181, 7.561, 15.063], [9.975, 8.375, 15.934], [0.429, 5.411, 16.275], [5.049, 3.956, 12.794], [7.451, 6.064, 15.793], [5.63, 7.423, 18.41], [4.859, 4.035, 19.825], [5.062, 2.087, 13.447], [7.901, 5.684, 13.556], [2.886, 6.195, 17.788], [5.517, 2.35, 15.662], [1.975, 5.665, 15.31], [0.698, 8.022, 14.11], [5.271, 8.764, 14.888], [2.003, 1.641, 18.251]]}, "structure_after_r2SCAN": {"cell_angstrom": [10.5, 10.5, 29.0], "elements": "Si Si O O Si O O Si O Si Si Si O O O O Si Si O O O O Si O O O O O Si O Si O O O O O Si O Si O Si O O O O O O O O O Si O Si Si Si Si O Si O O O O O Si Si O O O O O O Si O Hf O Hf O O O O O O O O O Hf O Hf Hf O O O O O O Hf Hf O Hf Hf O O O O O O Hf Hf O Hf Hf Hf O O Hf O Hf O O Hf O Hf O O Hf Hf O Hf O O O O O O Hf O O O O Hf O Hf O O O O O O O Ga Ga Ga Ga Sm Ga O O O O Sm O O Ga O", "tags": "01100001000110100010110101011010010101101011100000010111000111101101010122212111112121121221121211112112222111212221222222221211222111221122111111111111111111111111", "positions_angstrom": [[4.136, 7.156, 6.472], [7.522, 0.4, 11.52], [5.036, 3.327, 11.015], [8.192, 3.64, 8.79], [0.783, 10.255, 6.124], [3.46, 0.611, 9.156], [5.888, 6.121, 8.691], [2.738, 6.606, 10.851], [10.328, 5.417, 8.069], [1.398, 2.364, 6.618], [1.23, 7.497, 6.043], [6.801, 6.66, 12.674], [8.144, 9.659, 10.67], [1.045, 3.868, 6.194], [2.6, 2.754, 10.186], [9.166, 0.664, 8.989], [3.33, 0.616, 7.549], [4.938, 7.411, 9.087], [4.556, 10.196, 13.945], [4.761, 0.127, 7.009], [7.662, 1.872, 10.832], [5.638, 5.683, 12.24], [5.347, 4.935, 7.668], [3.349, 0.727, 11.806], [4.253, 4.158, 8.578], [8.285, 0.373, 12.94], [7.31, 9.97, 7.225], [1.391, 6.613, 9.951], [8.796, 8.194, 10.803], [4.71, 5.647, 6.353], [8.547, 3.138, 10.316], [0.608, 2.029, 7.998], [0.932, 1.259, 5.488], [1.118, 0.604, 10.246], [3.703, 7.352, 8.031], [3.172, 5.074, 10.938], [5.804, 9.42, 7.293], [4.842, 4.386, 14.551], [9.156, 4.814, 12.86], [8.168, 1.87, 6.844], [0.036, 1.453, 9.389], [9.794, 10.191, 6.72], [8.807, 9.221, 14.954], [5.937, 0.136, 11.712], [2.145, 7.189, 12.244], [0.265, 6.257, 5.6], [1.03, 7.616, 7.672], [5.348, 8.243, 6.225], [2.071, 10.156, 7.142], [5.714, 8.797, 8.797], [7.937, 3.423, 7.217], [10.099, 2.685, 10.322], [8.584, 0.428, 7.467], [2.648, 1.156, 10.423], [3.816, 3.828, 10.116], [0.554, 7.304, 12.647], [6.418, 3.913, 7.04], [10.377, 4.962, 6.507], [2.784, 7.264, 5.615], [4.09, 7.442, 10.475], [10.071, 8.254, 11.806], [8.53, 4.309, 11.445], [9.388, 3.754, 14.025], [0.256, 6.779, 8.838], [4.738, 0.666, 12.667], [7.582, 7.291, 11.403], [2.973, 2.084, 6.919], [9.429, 7.529, 9.442], [0.846, 8.879, 5.273], [10.435, 5.797, 12.657], [8.918, 4.305, 6.262], [8.687, 0.257, 14.503], [3.7, 0.274, 23.562], [10.32, 7.272, 22.098], [6.186, 2.023, 21.798], [3.379, 5.506, 19.543], [6.184, 5.522, 21.805], [1.384, 8.119, 16.458], [4.543, 1.06, 17.182], [4.872, 7.072, 19.933], [9.425, 2.24, 17.789], [6.292, 9.442, 16.23], [0.935, 9.02, 21.806], [0.29, 5.482, 18.107], [0.932, 5.523, 21.811], [6.46, 4.137, 18.2], [2.425, 3.798, 19.309], [2.407, 2.023, 23.19], [5.947, 10.346, 17.97], [8.948, 3.771, 23.567], [8.909, 2.028, 21.602], [7.872, 5.74, 18.082], [7.373, 3.885, 16.184], [3.662, 2.03, 21.606], [7.629, 1.273, 15.301], [10.32, 3.772, 22.095], [0.82, 3.042, 18.292], [9.78, 8.652, 17.725], [8.434, 1.922, 19.518], [3.866, 2.178, 18.785], [6.185, 9.021, 21.803], [9.94, 7.304, 19.929], [7.728, 3.866, 19.747], [3.66, 9.02, 21.609], [3.698, 3.772, 23.564], [8.906, 5.521, 21.61], [2.406, 5.521, 23.195], [1.024, 7.583, 18.402], [4.069, 7.445, 15.17], [8.876, 9.183, 19.44], [2.406, 9.021, 23.193], [9.188, 5.375, 19.475], [8.949, 0.275, 23.557], [8.947, 7.272, 23.568], [7.655, 9.021, 23.191], [5.624, 6.059, 17.118], [10.323, 0.273, 22.09], [6.507, 3.771, 23.616], [3.657, 5.521, 21.608], [7.657, 2.023, 23.187], [3.697, 7.271, 23.563], [5.073, 0.273, 22.092], [6.51, 0.274, 23.616], [1.257, 3.771, 23.622], [3.403, 8.997, 19.598], [7.655, 5.521, 23.193], [7.159, 8.421, 18.716], [9.185, 2.678, 15.725], [1.26, 0.273, 23.616], [1.257, 7.274, 23.626], [6.507, 7.273, 23.619], [0.526, 3.566, 16.317], [4.567, 0.319, 19.756], [9.898, 0.384, 19.963], [5.069, 3.772, 22.091], [8.909, 9.018, 21.608], [2.265, 7.16, 19.973], [9.703, 6.522, 15.726], [0.935, 2.024, 21.803], [5.07, 7.27, 22.092], [4.451, 3.706, 17.198], [3.94, 5.407, 16.068], [1.703, 9.376, 18.888], [10.216, 3.624, 19.947], [10.03, 1.08, 14.898], [4.54, 8.786, 17.995], [7.457, 0.19, 19.395], [6.482, 7.64, 13.933], [6.601, 2.135, 18.174], [2.283, 7.568, 14.968], [10.128, 8.402, 15.846], [0.554, 5.388, 16.183], [5.114, 3.99, 12.722], [7.535, 6.195, 15.738], [5.755, 7.416, 18.348], [4.97, 4.006, 19.747], [5.12, 2.127, 13.327], [7.938, 5.738, 13.473], [2.912, 6.162, 17.697], [5.581, 2.286, 15.581], [2.076, 5.675, 15.194], [0.765, 8.069, 14.062], [5.331, 8.814, 14.829], [2.1, 1.603, 18.205]]}, "notes_on_the_results": {"known_limit": "Where our DFT code holds a lanthanide's 4f shell in the core, it uses pslibrary's PAW files with an added f projector. That projector was set by agreement with VASP, so a repeat in VASP isn't wholly independent. "}, "run_times": ["melt and quench of 2 cells with the learned potential PET-MAD, 64 runs (164 atoms): 2,119 to 5,181 s each on 4 vCPUs (AMD EPYC, Intel Xeon).", "r²SCAN relaxation in our DFT code, 128 runs (164 atoms): 123 to 855 s each on 16 vCPUs (AMD EPYC, Intel Xeon).", "HSE06 single point in our DFT code, 4 runs (164 atoms): 440 to 937 s each on 16 vCPUs (AMD EPYC, Intel Xeon)."]}